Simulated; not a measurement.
{"formula": "ZrGe", "space_group": "Pnma", "property": "a calculation that gave no result", "of": {"calculation": "a search for hops in a learned potential", "settings": {"ion": "Ge", "by": "vacancy"}}, "method": {"name": "a search for hops in a learned potential, for the crystal as relaxed in r²SCAN", "program": "UPET 0.3.1, and the DFT code"}, "structure": {"cell": {"a": 7.103, "b": 3.916, "c": 5.408}, "sites": [["Zr", "4c", 0.1773, 0.25, 0.1314], ["Ge", "4c", 0.0476, 0.25, 0.6531]], "relaxed_in": "r²SCAN", "starting_structure": "a calculated one from the Materials Project"}, "ground_state": {"method": "r²SCAN", "program": "dft", "energy_above_hull_meV_per_atom": 0, "magnetic_order": "none"}, "notes_on_the_results": {"notes": ["No barrier is given for Ge by vacancies in all three directions, since the lowest path that was found between Ge's own sites needs a hop of 3.70 Å, while Zr's lie 2.75 Å from them, so that a cycle of jumps through those, which isn't tried, may be lower. So DFT had no sound path to calculate. The search ran in the learned potential PET-MAD, in a supercell of 48 atoms that repeats every 8.9 Å, with the crystal's lattice held. The vacancy and its saddles were then relaxed again in a cell of 288 atoms (17.7 Å), whose energies are given. Energies are counted from the vacancy's lowest form. The lowest hops are one of 2.65 Å, with its saddle at 1.03 eV; one of 3.70 Å in the ac plane, at 2.20 eV. Of 5 candidate hops, 2 were followed to a saddle. As the potential relaxes them, without DFT, the hops that it followed to a saddle cross the crystal in all three directions at 2.20 eV, which fails a check and may be far off. That figure doesn't count as a value. Every barrier, place, length and energy here, but the perfect crystal's, comes from structures that the learned potential relaxed and DFT didn't. In the supercell the potential has 1.02 eV for the saddle that limits its own easiest path, and on the same structures, with no atom moved, a second potential, PET-OMat, has 0.91 eV."]}, "run_times": {"this_calculation": ["The learned potential PET-MAD, relaxations and nudged elastic bands for a vacancy's hops, then single points of the smaller cell in PET-OMat (47 atoms, at least 2 paths, minima and saddles relaxed again with 287 atoms): 58 s on 16 vCPUs (AMD EPYC)."]}}